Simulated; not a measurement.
{"material": "amorphous Dy₀.₇Si₀.₃O₁.₆₅ on 4H-SiC", "family": "amorphous insulators on GaN and silicon carbide", "design": {"channel": "4H-SiC", "host": "Dy", "guest": "Si", "share": 0.3, "nitrogen": 0}, "what": "one cell of amorphous Dy₀.₇Si₀.₃O₁.₆₅", "formula": "Dy28O66Si12", "method": "Quenched from the melt with the learned potential PET-MAD, which also gave the vibrations, and relaxed with its cell in r²SCAN (our DFT code). The gap with vibrations is from one snapshot, so its difference from the gap at rest is noisy. A gap is at Γ. It passes over one filled level for every 20 anions, and up to as many empty ones that are spread over fewer than ten atoms. The optical permittivity is from r²SCAN in VASP.", "check_against_measurements": {"summary": "Barriers for holes were compared with 18 photoemission values from three groups, mostly of simple oxides on GaN. A change of insulator within one group's values was 0.63 eV off, against 1.03 eV for predicting no change, but among the metal oxides alone it was hardly better than predicting no change. Barriers for electrons failed the same check (1.6 eV off, no better than no change), and oxynitrides, the interface's own dipole and the other properties are unchecked.", "properties": {"barrier for holes": {"bar": "missed, with an error in a change of 0.63 eV, where 0.5 was allowed and predicting no change gives 1.03", "least_change_taken_as_resolved": "0.65 eV"}}, "failed": {"barrier for electrons": "an error in a change of 1.63 eV, against a bar of 0.50 and 1.60 for predicting no change"}}, "known_limit": "Against 12 measured cases on GaN and SiC, ten of this method's conduction edges were within about 0.8 eV, as often high as low. MgO's was about 3 eV too low, and that of an oxide of Al and Ti 1.5 eV too high. So a change in the barrier for electrons between insulators was no better than predicting none. Where our DFT code holds a lanthanide's 4f shell in the core, it uses pslibrary's PAW files with an added f projector. That projector was set by agreement with VASP, so a repeat in VASP isn't wholly independent.", "caveats": ["The learned potential treated Dy as Y. DFT has Dy with its 4f shell in the core, so the edges leave out any 4f levels.", "By our own rule, a cell is partly crystallised if its cations' strongest Bragg peak is over half a perfect crystal's. Glassy ones have 0.15 to 0.4 of it, and some lie between.", "The hybrid's gaps of these glasses can miss those of real films by about 2 eV either way. Silica's is 9.9 eV against a measured 8.9 (Afanas'ev and Stesmans, 2000), and MgO's barriers on GaN are 2.3 eV for holes and 0.1 for electrons, against a measured 1.2 and 2.8 (Supardan and colleagues, 2019)."], "quench_ps": 13.8, "partly_crystallised": false, "density_g_cm3": 6.577, "optical_permittivity_zz": 3.322, "gap_ev": {"r2scan": 4.253, "hse06": 5.311, "dielectric_dependent_pbe0": 6.531, "dielectric_dependent_pbe0_with_vibrations": 6.328}, "cations": {"Dy": {"anions_around": 6.464, "median_bond_angstrom": 2.292}, "Si": {"anions_around": 4.0, "median_bond_angstrom": 1.637}}, "largest_force_left_ev_angstrom": 0.038, "structure_from_learned_potential": {"lattice_angstrom": [[11.48, 0.0, 0.0], [0.0, 11.48, 0.0], [0.0, 0.0, 11.48]], "sites_fractional": [["O", 0.3626, 0.7449, 0.9412], ["O", 0.4472, 0.614, 0.4942], ["O", 0.9536, 0.4134, 0.3019], ["O", 0.245, 0.7182, 0.6719], ["O", 0.1555, 0.9524, 0.1824], ["O", 0.9803, 0.8184, 0.5789], ["Si", 0.4637, 0.9477, 0.2396], ["Si", 0.7693, 0.3545, 0.7543], ["Dy", 0.4615, 0.6976, 0.6652], ["O", 0.1889, 0.9475, 0.5864], ["Dy", 0.1343, 0.7534, 0.1956], ["O", 0.4358, 0.0594, 0.1594], ["O", 0.6176, 0.8266, 0.4854], ["Si", 0.0785, 0.2772, 0.6408], ["Si", 0.0648, 0.0263, 0.8867], ["O", 0.4447, 0.3773, 0.0748], ["Dy", 0.7204, 0.924, 0.067], ["Si", 0.2963, 0.5006, 0.2664], ["O", 0.9611, 0.2286, 0.5807], ["O", 0.4054, 0.576, 0.2175], ["Dy", 0.5327, 0.9942, 0.5381], ["Dy", 0.6303, 0.5833, 0.8494], ["Dy", 0.819, 0.6082, 0.2929], ["O", 0.8854, 0.2274, 0.1772], ["O", 0.3788, 0.3026, 0.7961], ["O", 0.3925, 0.8836, 0.6297], ["Dy", 0.181, 0.729, 0.874], ["O", 0.0386, 0.0525, 0.3914], ["O", 0.1779, 0.6332, 0.0453], ["O", 0.8647, 0.4324, 0.6836], ["Dy", 0.1929, 0.288, 0.9275], ["O", 0.5621, 0.5794, 0.0207], ["O", 0.7706, 0.4327, 0.1795], ["O", 0.001, 0.686, 0.8442], ["Si", 0.6368, 0.2469, 0.3952], ["O", 0.8084, 0.8168, 0.7773], ["Dy", 0.5498, 0.2391, 0.6971], ["O", 0.1842, 0.1016, 0.8555], ["O", 0.8118, 0.6066, 0.8853], ["Dy", 0.3714, 0.5534, 0.0123], ["O", 0.9748, 0.6484, 0.1914], ["O", 0.7511, 0.2176, 0.7301], ["O", 0.8375, 0.9704, 0.2145], ["Si", 0.8431, 0.3373, 0.2533], ["Dy", 0.9947, 0.0217, 0.5742], ["Dy", 0.6129, 0.5119, 0.5047], ["Dy", 0.9967, 0.0613, 0.2086], ["O", 0.4138, 0.1509, 0.5869], ["O", 0.1251, 0.9026, 0.9263], ["O", 0.557, 0.2956, 0.2893], ["Si", 0.9953, 0.7511, 0.4568], ["O", 0.7588, 0.0725, 0.9534], ["Dy", 0.7483, 0.9419, 0.3745], ["Dy", 0.9304, 0.4188, 0.4999], ["O", 0.8504, 0.8066, 0.9996], ["O", 0.2549, 0.1792, 0.0653], ["O", 0.7743, 0.2946, 0.3719], ["O", 0.3228, 0.4495, 0.629], ["O", 0.6422, 0.107, 0.4128], ["O", 0.013, 0.0952, 0.001], ["O", 0.0677, 0.3224, 0.7738], ["O", 0.7932, 0.5403, 0.4664], ["Dy", 0.7771, 0.7652, 0.5946], ["Dy", 0.7632, 0.0211, 0.7651], ["O", 0.284, 0.7751, 0.4559], ["O", 0.5963, 0.3134, 0.5156], ["O", 0.6394, 0.4105, 0.7429], ["O", 0.193, 0.5905, 0.3023], ["Si", 0.8696, 0.7375, 0.8801], ["O", 0.3713, 0.8423, 0.2077], ["Dy", 0.2863, 0.9996, 0.0398], ["Si", 0.3464, 0.4397, 0.7668], ["O", 0.0289, 0.3803, 0.9988], ["Si", 0.4659, 0.8409, 0.9095], ["O", 0.9738, 0.0282, 0.7791], ["O", 0.3832, 0.9537, 0.8695], ["O", 0.242, 0.4144, 0.1678], ["O", 0.4264, 0.9671, 0.3774], ["Dy", 0.9674, 0.4847, 0.8458], ["O", 0.4403, 0.5428, 0.7997], ["O", 0.583, 0.0532, 0.7132], ["Dy", 0.3747, 0.2432, 0.1948], ["O", 0.5487, 0.7754, 0.8143], ["Dy", 0.8694, 0.2205, 0.987], ["O", 0.5989, 0.8983, 0.2456], ["O", 0.2738, 0.1678, 0.3487], ["O", 0.1179, 0.3865, 0.5511], ["O", 0.6408, 0.6339, 0.6495], ["O", 0.8574, 0.7655, 0.404], ["Dy", 0.0653, 0.4903, 0.149], ["Dy", 0.48, 0.7284, 0.3459], ["Dy", 0.3095, 0.0549, 0.7167], ["Dy", 0.5787, 0.4665, 0.1699], ["O", 0.0803, 0.8153, 0.3661], ["Dy", 0.2207, 0.98, 0.3676], ["O", 0.324, 0.4285, 0.3836], ["O", 0.7995, 0.9708, 0.5701], ["O", 0.8127, 0.3706, 0.8887], ["O", 0.2428, 0.4749, 0.8621], ["O", 0.1787, 0.1785, 0.6252], ["Si", 0.267, 0.8296, 0.5832], ["Dy", 0.2261, 0.5712, 0.5043], ["O", 0.0292, 0.6135, 0.4836], ["Dy", 0.2954, 0.2742, 0.4981], ["O", 0.5456, 0.8832, 0.0143], ["O", 0.6239, 0.6008, 0.3137]]}, "structure_after_r2scan": {"lattice_angstrom": [[11.772, -0.017, 0.072], [-0.017, 11.041, 0.26], [0.072, 0.26, 11.55]], "sites_fractional": [["O", 0.3551, 0.7436, 0.9406], ["O", 0.4499, 0.6346, 0.4755], ["O", 0.9196, 0.439, 0.2993], ["O", 0.2342, 0.7014, 0.6829], ["O", 0.1751, 0.968, 0.1817], ["O", 0.994, 0.8174, 0.5613], ["Si", 0.4719, 0.9584, 0.2393], ["Si", 0.7736, 0.3432, 0.7544], ["Dy", 0.44, 0.6695, 0.6629], ["O", 0.1757, 0.9459, 0.6508], ["Dy", 0.128, 0.7667, 0.1628], ["O", 0.4516, 0.0762, 0.157], ["O", 0.6357, 0.8276, 0.4729], ["Si", 0.0857, 0.2937, 0.6415], ["Si", 0.059, 0.0167, 0.906], ["O", 0.4574, 0.3749, 0.0726], ["Dy", 0.7147, 0.9229, 0.0662], ["Si", 0.2988, 0.5169, 0.2658], ["O", 0.9762, 0.2381, 0.579], ["O", 0.4164, 0.5745, 0.2136], ["Dy", 0.5252, 0.9737, 0.5465], ["Dy", 0.6313, 0.5871, 0.8399], ["Dy", 0.8311, 0.6269, 0.2936], ["O", 0.9222, 0.2223, 0.2184], ["O", 0.3884, 0.2777, 0.7767], ["O", 0.3787, 0.8721, 0.6293], ["Dy", 0.1732, 0.7293, 0.8742], ["O", 0.0589, 0.0516, 0.4053], ["O", 0.1714, 0.6211, 0.0351], ["O", 0.8602, 0.4391, 0.6849], ["Dy", 0.1625, 0.2754, 0.9398], ["O", 0.5626, 0.5861, 0.0125], ["O", 0.7624, 0.3623, 0.148], ["O", 0.9937, 0.6855, 0.845], ["Si", 0.6232, 0.2533, 0.4015], ["O", 0.7965, 0.7942, 0.768], ["Dy", 0.5604, 0.2255, 0.6961], ["O", 0.1776, 0.0906, 0.8676], ["O", 0.808, 0.5925, 0.9], ["Dy", 0.3758, 0.5421, 0.006], ["O", 0.9751, 0.6544, 0.1738], ["O", 0.757, 0.2099, 0.7071], ["O", 0.8308, 0.9841, 0.2078], ["Si", 0.839, 0.327, 0.2598], ["Dy", 0.999, 0.0222, 0.5838], ["Dy", 0.6124, 0.5233, 0.4911], ["Dy", 0.0043, 0.0426, 0.2268], ["O", 0.4235, 0.1391, 0.5863], ["O", 0.1147, 0.8885, 0.9635], ["O", 0.5432, 0.307, 0.2994], ["Si", 0.9965, 0.767, 0.4339], ["O", 0.7535, 0.0763, 0.9523], ["Dy", 0.7475, 0.9601, 0.378], ["Dy", 0.9273, 0.4342, 0.5041], ["O", 0.8419, 0.8125, 0.987], ["O", 0.2657, 0.1848, 0.0649], ["O", 0.7587, 0.3, 0.3762], ["O", 0.3311, 0.4666, 0.6358], ["O", 0.628, 0.1088, 0.423], ["O", 0.0101, 0.101, 0.0107], ["O", 0.0667, 0.327, 0.7749], ["O", 0.7913, 0.5677, 0.4777], ["Dy", 0.7775, 0.7542, 0.5821], ["Dy", 0.7701, 0.0122, 0.7672], ["O", 0.2325, 0.7962, 0.4754], ["O", 0.5845, 0.3228, 0.5188], ["O", 0.6457, 0.3974, 0.7617], ["O", 0.2029, 0.6193, 0.2864], ["Si", 0.8629, 0.7292, 0.879], ["O", 0.3837, 0.8541, 0.195], ["Dy", 0.3067, 0.0016, 0.0438], ["Si", 0.3526, 0.4209, 0.7709], ["O", 0.0183, 0.3802, 0.0114], ["Si", 0.463, 0.8353, 0.9011], ["O", 0.9735, 0.0097, 0.7975], ["O", 0.3869, 0.9594, 0.8683], ["O", 0.2481, 0.4223, 0.1748], ["O", 0.4317, 0.9562, 0.3756], ["Dy", 0.9599, 0.4783, 0.8505], ["O", 0.4458, 0.5221, 0.8116], ["O", 0.5969, 0.034, 0.7087], ["Dy", 0.3732, 0.2519, 0.1959], ["O", 0.529, 0.766, 0.7989], ["Dy", 0.8544, 0.2158, 0.026], ["O", 0.6024, 0.9048, 0.2404], ["O", 0.2879, 0.1714, 0.3587], ["O", 0.1095, 0.4209, 0.5619], ["O", 0.6248, 0.6281, 0.6416], ["O", 0.8602, 0.7861, 0.3931], ["Dy", 0.0677, 0.4898, 0.1522], ["Dy", 0.4992, 0.7256, 0.3151], ["Dy", 0.3076, 0.0678, 0.7274], ["Dy", 0.5922, 0.4612, 0.1547], ["O", 0.0633, 0.834, 0.3259], ["Dy", 0.231, 0.9771, 0.3621], ["O", 0.3102, 0.4481, 0.3913], ["O", 0.8148, 0.9704, 0.5682], ["O", 0.8272, 0.339, 0.8833], ["O", 0.2554, 0.4426, 0.8716], ["O", 0.1928, 0.2032, 0.6262], ["Si", 0.2462, 0.8313, 0.6078], ["Dy", 0.2128, 0.5831, 0.4988], ["O", 0.0216, 0.6197, 0.4468], ["Dy", 0.32, 0.2785, 0.5013], ["O", 0.5506, 0.8739, 0.9976], ["O", 0.6425, 0.5969, 0.2954]]}, "run_times": ["r²SCAN and HSE06 on the channel's crystal in our DFT code (8 atoms): 8 s on 16 vCPUs (Intel Xeon).", "melt, quench and vibrations of the glass with PET-MAD, 6 runs (106 atoms): 1,782 to 1,989 s each on 4 vCPUs (AMD EPYC).", "r²SCAN relaxation of the glass in our DFT code, 6 runs (106 atoms): 130 to 614 s each on 16 vCPUs (AMD EPYC, Intel Xeon).", "levels of the glass in our DFT code, once with HSE06 and twice with dielectric-dependent PBE0, 6 runs (106 atoms): 234 to 644 s each on 16 vCPUs (AMD EPYC, Intel Xeon).", "melt and quench of the insulator on the channel with PET-MAD, 10 runs (278 atoms): 662 to 10,137 s each on 16 vCPUs (AMD EPYC, Intel Xeon).", "r²SCAN relaxation of the stack in our DFT code, 10 runs (374 atoms): 207 to 445 s each on 16 vCPUs (AMD EPYC, Intel Xeon)."]}